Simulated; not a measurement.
{"formula": "LaPd2Ga2", "space_group": "P4/nmm", "property": "plasma frequency and Fermi velocity", "method": {"name": "r²SCAN", "program": "The DFT code and BoltzTraP2 26.3.1", "known_error": "In our tests on 28 metals, its plasma frequencies missed the measured ones by 13% in the median and were mostly too high, most of all in the magnets Fe and FeSn, at 1.7 and 2.6 times the measured."}, "notes": ["BoltzTraP2 interpolated the bands from 660 irreducible k-points. The sums over the Fermi surface are at 300 K, without spin–orbit coupling. The plasma frequency is Drude's, unscreened. All electrons are taken to have one mean free path λ, which isn't calculated. Correlations that make electrons heavier are left out."], "caution": "The crystal's structure or ground state is in some doubt; see the notes after the results.", "values": {"plasma_frequency_eV": 4.39, "rms_fermi_velocity_1e5_m_per_s": 4.7, "resistivity_times_mean_free_path_1e-16_ohm_m2": 13.0, "lowest_plasma_frequency_eV": 2.85, "highest_plasma_frequency_eV": 4.99, "resistivity_times_mean_free_path_along_best_axis_1e-16_ohm_m2": 9.97, "resistivity_times_mean_free_path_along_worst_axis_1e-16_ohm_m2": 32.7}, "structure": {"origin_choice": 2, "cell": {"a": 4.426, "c": 10.008}, "sites": [["La", "2c", 0.25, 0.25, 0.2508], ["Pd", "2a", 0.75, 0.25, 0], ["Pd", "2c", 0.25, 0.25, 0.6284], ["Ga", "2b", 0.75, 0.25, 0.5], ["Ga", "2c", 0.25, 0.25, 0.8779]], "relaxed_in": "r²SCAN", "starting_structure": "a calculated one from the Materials Project"}, "ground_state": {"method": "r²SCAN", "program": "dft", "energy_above_hull_meV_per_atom": 0, "magnetic_order": "none"}, "notes_on_the_results": {"notes": ["The plasma frequency is 4.99 eV in the ab plane and 2.85 along c, with a root mean square of 4.39.", "The resistivity times λ is 9.97 × 10⁻¹⁶ Ω m² in the ab plane and 32.7 along c, with a harmonic mean of 13.0.", "The remaining notes are on the crystal's structure and ground state.", "Learned potentials relaxed some other structures of this formula and put them higher, and DFT didn't calculate them, so one may still be lower."]}, "run_times": {"this_property": ["r²SCAN single point with band energies (10 atoms, 256 k-points, bands at 50 k-points): 19 s on 4 vCPUs (AMD EPYC).", "r²SCAN single point with band energies, 6 runs (10 atoms, 256 k-points): from 11 s (bands at 115 k-points) to 28 s (bands at 660 k-points) on 16 vCPUs (AMD EPYC), summing to 1.7 min.", "BoltzTraP2, band interpolation and Boltzmann transport, 4 runs (10 atoms): from 5 s (9 bands, 50 irreducible k-points) to 9 s (10 bands, 660 irreducible k-points) on 4 vCPUs (AMD EPYC), summing to 25 s.", "Together these used 31 vCPU-minutes."]}}